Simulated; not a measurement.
{"formula": "CrPd9In2", "space_group": "P4/mmm", "property": "electric field gradients and quadrupole couplings", "method": {"name": "r²SCAN", "program": "our DFT code", "known_error": "In our tests on 74 crystals, none a known magnet or with a U, 83 quadrupole couplings lay typically 10% from the measured ones, but small ones can be far off, and in four salts with nearly degenerate d orbitals Fe's Mössbauer splittings were mostly 1.6 to 3 times too large."}, "notes": ["The gradients are for atoms at rest. Vzz is the tensor's principal value of largest size. A coupling is the size of eQVzz/h, for the isotope's tabulated quadrupole moment Q (Stone, IAEA, INDC(NDS)-0833, 2021). A site's number counts its element's sites in the structure's order.", "Spin–orbit coupling is left out, which can move the gradients at and beside In. In our tests it moved some heavy elements' by next to nothing, and Bi's in Bi₂Se₃ by over half.", "The gradients are those of the magnetic state, whose order, uneven filling of the orbitals or slight distortion can give a site a gradient or an asymmetry that the structure's symmetry forbids. Where it makes a site's atoms differ, the largest is given. An NQR line leaves out the hyperfine field of that order, which would split it.", "The remaining notes are on the crystal's structure and ground state.", "r²SCAN puts the magnetic metals Cr, Fe and Co too low in energy beside many of their compounds, so one that has been made can seem unstable, most of all where that element is among its competing phases.", "r²SCAN can give a metal moments that are too large, or that the real one lacks, and can choose the wrong order."], "caution": "Some of these results are doubtful; see the notes after them.", "structure": {"cell": {"a": 3.963, "c": 11.877}, "sites": [["Cr", "1a", 0, 0, 0], ["Pd", "1c", 0.5, 0.5, 0], ["Pd", "2e", 0, 0.5, 0.5], ["Pd", "2h", 0.5, 0.5, 0.3286], ["Pd", "4i", 0, 0.5, 0.1591], ["In", "2g", 0, 0, 0.3309]], "relaxed_in": "r²SCAN", "starting_structure": "a calculated one from the Alexandria database"}, "values": {"sites": {"Cr": {"Vzz_1e21_V_per_m2": 1.11, "asymmetry": 0.0, "isotope": "53Cr", "quadrupole_coupling_size_MHz": 4.01, "highest_NQR_line_MHz": 2.01}, "Pd1": {"Vzz_1e21_V_per_m2": -3.68, "asymmetry": 0.0, "isotope": "105Pd", "quadrupole_coupling_size_MHz": 58.7, "highest_NQR_line_MHz": 17.6}, "Pd2": {"Vzz_1e21_V_per_m2": -4.34, "asymmetry": 0.01, "isotope": "105Pd", "quadrupole_coupling_size_MHz": 69.3, "highest_NQR_line_MHz": 20.8}, "Pd3": {"Vzz_1e21_V_per_m2": -5.0, "asymmetry": 0.0, "isotope": "105Pd", "quadrupole_coupling_size_MHz": 79.8, "highest_NQR_line_MHz": 23.9}, "Pd4": {"Vzz_1e21_V_per_m2": -4.38, "asymmetry": 0.19, "isotope": "105Pd", "quadrupole_coupling_size_MHz": 69.9, "highest_NQR_line_MHz": 20.8}, "In": {"Vzz_1e21_V_per_m2": 0.26, "asymmetry": 0.0, "Vzz_axis": "along c", "isotope": "115In", "quadrupole_coupling_size_MHz": 4.91, "highest_NQR_line_MHz": 0.818}}}, "ground_state": {"method": "r²SCAN", "program": "our DFT code", "energy_above_hull_meV_per_atom": 19, "magnetic_order": "antiferromagnetic"}, "notes_on_the_results": {"notes": ["At In, a coarser mesh of k-points changes the gradient by 18%.", "By Löwdin's projections, In's p orbital along the axis of Vzz holds 0.69 electrons, and the two across it 0.67 each on average. These counts move charge from anions to cations, so they compare only between sites with like neighbours, and to about 0.03 electron. In our tests an imbalance of under 0.2 electron followed the gradient poorly.", "The gradient at Pd1, Pd2, Pd3 and Pd4 is what is left of large parts that cancel. In our repeats of gradients over 0.3 × 10²¹ V/m² that passed our other checks, our DFT code's and VASP's sizes differed by over a quarter at 3 of 36 sites of Pd and 12 of 55 of Pt.", "At Cr, Pd1, Pd2, Pd3 and Pd4, a coarser mesh of k-points may change the gradient by up to a quarter, or by 0.04 × 10²¹ V/m² where it is small."]}, "run_times": {"this_property": ["Our DFT code, r²SCAN single point with electric field gradients, 2 runs (24 atoms, spin-polarised): 75 s (294 k-points) and 1.8 min (512 k-points) on 16 vCPUs (AMD EPYC).", "Our DFT code, r²SCAN single point (24 atoms, 294 k-points, spin-polarised): 91 s on 16 vCPUs (AMD EPYC).", "Together these used 73 vCPU-minutes."]}}